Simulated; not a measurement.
{"formula": "Ge2VF8", "space_group": "P-1", "property": "altermagnetism and spin splitting", "method": {"name": "r²SCAN+U+rVV10 (U = 1 eV on V)", "program": "dft", "known_error": "Its classing of a given order agreed with a second analysis for all 137 antiferromagnets in our tests, so it is as sure as the calculated order and structure."}, "notes": ["These values belong to the calculated collinear order, which may well not be the real one, and another order would have others.", "The remaining notes are on the crystal's structure and ground state.", "In our tests on five chlorides and bromides, the gap in r²SCAN with a U was up to 1.5 eV too narrow. We have tested no fluoride, whose gap may be several eV too narrow.", "r²SCAN+U+rVV10 can choose the wrong magnetic order, or give one to a crystal that really has none.", "A U can give moments to a compound with one d electron that really has none, as it does the metal SrVO₃, and VO₂, whose ions really pair."], "caution": "The crystal's structure or ground state is in some doubt; see the notes after the results.", "values": {"is_altermagnet": false, "largest_spin_moment_within_a_sphere_μB": 0.77}, "structure": {"cell": {"a": 4.808, "b": 5.284, "c": 7.198, "alpha": 109.69, "beta": 104.24, "gamma": 97.15}, "sites": [["Ge", "2i", 0.228, 0.6832, 0.3668], ["V", "1a", 0, 0, 0], ["F", "2i", 0.1865, 0.9331, 0.8144], ["F", "2i", 0.2243, 0.7986, 0.1329], ["F", "2i", 0.2871, 0.335, 0.1695], ["F", "2i", 0.3755, 0.2146, 0.5376]], "relaxed_in": "r²SCAN+U+rVV10 (U = 1 eV on V)", "starting_structure": "a calculated one from the Alexandria database"}, "ground_state": {"method": "r²SCAN+U+rVV10", "program": "dft", "energy_above_hull_meV_per_atom": 121, "magnetic_order": "antiferromagnetic", "kind_of_order_is_decided_in_this_method": false}, "notes_on_the_results": {"notes": ["In the calculated order, spins are parallel out to 4.81 Å, and opposed in all of the V–V pairs at 5.28 Å and in all at 6.69 Å. The real crystal's pattern can be another.", "It isn't an altermagnet, since a translation takes one spin's atoms to the other's, which makes the two spins' bands the same at every k-point. None of the orders that were searched is one.", "The remaining notes are on the crystal's structure and ground state.", "The crystal's relaxation began in space group C2/m with 11 atoms in the primitive cell, and didn't keep that symmetry.", "The magnetic order is undecided, since the lowest states are too close to rank with confidence."]}}